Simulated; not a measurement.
{"formula": "Ba4SbAsO", "space_group": "Cmcm", "property": "band gap", "method": {"name": "HSE06, without phonons or spin–orbit coupling, but for the values that name the coupling", "program": "dft", "known_error": "In our tests on 150 semiconductors to which it gave 1 to 4 eV, HSE06 missed the measured gap by 0.3 eV on average, and was up to about 1 eV too narrow in ionic ones."}, "notes": ["The change that spin–orbit coupling makes to the gap is from HSE06 made self-consistent with it.", "In our tests on 16 gaps under 4 eV, HSE06 with the coupling was 0.2 eV narrower than measured on average, and it can be 1 eV narrower in an ionic crystal.", "Coordinates of k are in the reciprocal axes of the conventional cell."], "structure": {"cell": {"a": 7.315, "b": 17.882, "c": 7.348}, "sites": [["Ba", "4c", 0, 0.0669, 0.25], ["Ba", "4c", 0, 0.4161, 0.25], ["Ba", "8d", 0.25, 0.25, 0], ["Sb", "4c", 0, 0.6104, 0.25], ["As", "4c", 0, 0.8834, 0.25], ["O", "4c", 0, 0.2621, 0.25]], "relaxed_in": "r²SCAN+rVV10", "starting_structure": "a calculated one from the Alexandria database"}, "values": {"band_gap_eV": 1.2, "gap_type": "direct", "valence_top_at": "zone-boundary point k = (0, 1, 0)", "conduction_bottom_at": "zone-boundary point k = (0, 1, 0)", "least_direct_gap_eV": 1.2, "band_gap_with_spin_orbit_eV": 1.05, "least_direct_gap_with_spin_orbit_eV": 1.05}, "ground_state": {"method": "r²SCAN+rVV10", "program": "dft", "energy_above_hull_meV_per_atom": 14, "band_gap_eV": 0.92, "band_gap_with_spin_orbit_eV": 0.79, "magnetic_order": "none"}, "notes_on_the_results": {"notes": ["The remaining notes are on the crystal's structure and ground state.", "The crystal lies 14 meV per atom above another structure of this formula, one from OQMD in space group I4mm."]}, "run_times": {"this_property": ["HSE06 single point with band energies (14 atoms, 36 k-points, bands at 2 k-points): 29 s on 32 vCPUs (AMD EPYC).", "HSE06 single point with band energies (14 atoms, 15 k-points, bands at 1 k-point): 17 s on 16 vCPUs (AMD EPYC).", "HSE06+SOC single point with band energies (14 atoms, 15 k-points, bands at 1 k-point): 73 s on 32 vCPUs (AMD EPYC).", "Together these used 59 vCPU-minutes."]}}